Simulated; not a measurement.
{"formula": "K2S2", "space_group": "P-62m", "property": "second-order optical susceptibility", "method": {"name": "r²SCAN perturbation theory to third order, for the electrons at low frequency with the ions held, on the structure from r²SCAN+rVV10", "program": "The DFT code, with our own scripts for the figures over directions", "known_error": "In our tests on 17 crystals with gaps over 1.5 eV in r²SCAN, a main entry was typically 15% from the one measured with infrared light and at worst 3 times it, in NaNO₂, and small entries were far rougher."}, "notes": ["The response has local fields but no excitons, and keeps r²SCAN's own gap, which is about 1.8 eV on its k-mesh, though a mesh can miss the band edges.", "d is half of χ⁽²⁾, in Voigt's notation with x along a and z along c. Symmetry, and Kleinman's at low frequency, gives the entries that aren't listed, and all change sign in the inverted crystal.", "A powder's d is Kurtz and Perry's root mean square over orientations, which ignores phase matching. The largest d is a size, without its sign.", "Miller's ratio is the powder's d over the cube of the mean linear susceptibility.", "The remaining notes are on the crystal's structure and ground state.", "The gap in r²SCAN+rVV10 is typically 20 to 30% too narrow, by our tests."], "values": {"powder_d_pm_per_V": 0.07, "largest_d_with_pump_and_harmonic_polarised_alike_pm_per_V": 0.11, "light_polarised_for_that_d": "along a", "d_pm_per_V": {"d11": -0.11}, "refractive_indices_for_light_polarised": {"across c": 1.655, "along c": 1.88}, "miller_ratio_pm_per_V": 0.009}, "structure": {"cell": {"a": 8.45, "c": 5.779}, "sites": [["K", "3f", 0.3074, 0, 0], ["K", "3g", 0.6422, 0, 0.5], ["S", "2e", 0, 0, 0.3164], ["S", "4h", "1/3", "2/3", 0.185]], "relaxed_in": "r²SCAN+rVV10", "starting_structure": "a calculated one from the Materials Project"}, "ground_state": {"method": "r²SCAN+rVV10", "program": "dft", "energy_above_hull_meV_per_atom": 0, "magnetic_order": "none"}, "run_times": {"this_property": ["r²SCAN DFPT Raman tensors and χ⁽²⁾ with their ground state (12 atoms, 36 k-points, 175-point k-mesh for the density and further k-points of its own for the field's response): 1.7 min on 16 vCPUs (Intel Xeon)."]}}